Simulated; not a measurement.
{"formula": "Rb4AgCd3F12", "space_group": "Im-3m", "property": "band gap", "method": {"name": "HSE06, without phonons or spin–orbit coupling", "program": "dft", "known_error": "We have no test on such magnets, and in our tests on 44 magnetic insulators of 3d metals HSE06 missed the measured gap by 0.7 eV on average."}, "notes": ["The remaining notes are on the crystal's structure and ground state.", "r²SCAN can choose the wrong magnetic order, or give one to a crystal that really has none."], "caution": "The crystal's structure or ground state is in some doubt; see the notes after the results.", "structure": {"cell": {"a": 8.821}, "sites": [["Rb", "8c", 0.25, 0.25, 0.25], ["Ag", "2a", 0, 0, 0], ["Cd", "6b", 0, 0.5, 0.5], ["F", "12d", 0.25, 0, 0.5], ["F", "12e", 0.25, 0, 0]], "relaxed_in": "r²SCAN", "starting_structure": "a calculated one from the Alexandria database"}, "values": {"band_gap_eV": 2.01, "gap_type": null, "least_direct_gap_eV": null, "sizes_of_the_largest_moments_within_atomic_spheres_μB": {"Ag": 0.63, "F": 0.1}}, "ground_state": {"method": "r²SCAN", "program": "dft", "energy_above_hull_meV_per_atom": 19, "band_gap_eV": 0.41, "magnetic_order": "antiferromagnetic"}, "notes_on_the_results": {"notes": ["Whether the gap is direct is left open, since the calculated cell, of 40 atoms, is nearly 8 copies of a smaller one, whose bands it folds together.", "The remaining notes are on the crystal's structure and ground state.", "A distortion to a lower symmetry strains the crystal by up to 1.4% and shifts atoms by up to 0.09 Å, which is averaged out in the structure that is given."]}, "run_times": {"this_property": ["HSE06 single point with band energies (40 atoms, 16 k-points, bands at 3 k-points, spin-polarised): 99 s on 32 vCPUs (Intel Xeon)."]}}